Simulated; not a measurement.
{"formula": "NaB15", "space_group": "Imma", "property": "relaxed structure and ground state", "method": {"name": "r²SCAN+D4", "program": "dft", "in_general": "The crystal is relaxed with density functional theory in a plane-wave PAW code, using r²SCAN+D4, with spin. That is r²SCAN, a meta-GGA functional, with the D4 correction for dispersion forces. DFT starts from a learned potential's guess (PET-MAD or PET-OMat) where that lies near the starting structure, and from the starting structure too where the guess goes far. A few collinear magnetic orders are tried wherever a moment survives, and the relaxation keeps the starting symmetry unless such an order lowers it. All this is at 0 K, for perfectly ordered crystals, without zero-point energy, spin–orbit coupling or a Hubbard U. D4 adds an attraction between pairs of atoms, whose strength goes by their elements, their numbers of neighbours and their estimated charges, and a term for triples. For many elements the pairs' strength can change abruptly with the number of neighbours, which put steps of up to 40 meV per atom in the energies of their measured crystals as we scaled the cells. Such steps turned up with Be, Na, Mg, K, Ca, Cr, Mn, Fe, Co, Ni, Rb, Sr, Tc, Ru, Pd, In, Sn, Cs, Ba, Eu, Re, Os, Tl and Pb, though seldom with some of them. Smaller ones, of up to about 7 meV per atom, also turned up with some of the other elements, most often Mo and W."}, "notes": ["The dispersion term of r²SCAN+D4 can change abruptly with an atom's number of neighbours. As we scaled measured crystals' cells, this put steps of up to 18 meV per atom in the energies of some with Na. We didn't check this crystal or its elements' references for such a step. One could make its cell and energy wrong."], "values": {"volume_Å3_per_atom": 7.82, "density_g_per_cm3": 2.46, "formation_energy_eV_per_atom": -0.072, "band_gap_eV": 0.0, "magnetic_order": "none"}, "structure": {"cell": {"a": 5.821, "b": 10.238, "c": 8.401}, "sites": [["Na", "4e", 0, 0.25, 0.1619], ["B", "4e", 0, 0.25, 0.755], ["B", "8h", 0, 0.1023, 0.6517], ["B", "8h", 0, 0.1455, 0.8961], ["B", "8h", 0, 0.1648, 0.4524], ["B", "16j", 0.1606, 0.0473, 0.3344], ["B", "16j", 0.2475, 0.0815, 0.5358]], "relaxed_in": "r²SCAN+D4", "starting_structure": "a calculated one from the Materials Project", "before_relaxation": {"space_group": "Imma", "cell": {"a": 5.837, "b": 10.263, "c": 8.427}, "sites": [["Na", "4e", 0, 0.25, 0.1617], ["B", "4e", 0, 0.25, 0.7557], ["B", "8h", 0, 0.1026, 0.6514], ["B", "8h", 0, 0.1452, 0.8965], ["B", "8h", 0, 0.1648, 0.4522], ["B", "16j", 0.1605, 0.0471, 0.3343], ["B", "16j", 0.2473, 0.0815, 0.5357]]}}, "notes_on_the_results": {"notes": ["Relaxed NaB₁₅: space group Imma, 32 atoms in the primitive cell, 7.82 Å³ per atom, 2.46 g/cm³", "Neighbours: Na has 16 B at 2.48 to 2.87 Å [4 more B at 3.19 Å]. B1 has 4 B (2 at 1.60 and 2 at 1.74 Å). B2 has 7 B (6 at 1.74 to 1.80 and 1 at 2.10 Å). B3 has 5 B (3 at 1.60 to 1.71 and 2 at 2.10 to 2.14 Å) and 1 Na at 2.48 Å. B4 has 6 B (1 at 1.74, 1 at 1.79 and 4 at 1.82 Å) and 1 Na at 2.59 Å. B5 has 6 B at 1.76 to 1.87 Å and 2 Na at 2.70 and 2.87 Å. B6 has 6 B at 1.71 to 1.82 Å and 1 Na at 2.81 Å. The shortest Na–Na distance is 3.27 Å.", "Formation energy: −0.072 eV per atom, from bcc Na (space group Im-3m) and α-rhombohedral B (space group R-3m).", "Magnetism: no moments survive from a start with parallel spins.", "Band gap (r²SCAN+D4): none, as the valence and conduction bands overlap, by at least 0.04 eV. The density of states at the Fermi level, averaged over about 0.1 eV, is under 0.02 per eV per atom."]}, "run_times": {"this_calculation": ["The learned potential PET-MAD, first guess at the structure, which DFT may not use (32 atoms): 14 s on 4 vCPUs (Intel Xeon).", "r²SCAN+D4 single point, 3 runs (32 atoms, 45 k-points): from 13 s (light settings) to 21 s (spin-polarised, light settings) on 4 vCPUs (Intel Xeon), summing to 53 s.", "r²SCAN+D4 single point, 2 runs (32 atoms): 8 s (360 k-points) and 12 s (192 k-points) on 16 vCPUs.", "r²SCAN+D4 relaxation (32 atoms, 75 k-points, 7 steps): 7 s on 16 vCPUs (AMD EPYC).", "r²SCAN+D4 single point with band energies, 3 runs (32 atoms, 192 k-points): from 8 s (bands at 18 k-points) to 30 s (bands at 517 k-points) on 16 vCPUs, summing to 53 s.", "Together these used 26 vCPU-minutes."]}}